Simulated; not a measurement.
{"formula": "Cu(IO3)2·2H2O", "space_group": "P2_1/c", "property": "band gap and magnetic moments under pressure", "method": {"name": "r²SCAN+rVV10, from cells of slightly less and more volume with the shape and atoms relaxed, at 0 K", "program": "dft", "known_error": "In our tests of r²SCAN on nine mostly stiff crystals without moments, the gap's dE/d ln V was on average 1.0 eV from the measured one and its dE/dP 7 meV per GPa, though a soft crystal's error per GPa can be many times that, and those tests say nothing of a magnet's slopes."}, "notes": ["Its molecules, chains or layers are only weakly bound to one another, so the modulus, and any slope per GPa, is rough.", "The slopes leave out spin–orbit coupling, which can change them.", "The remaining notes are on the crystal's structure and ground state.", "Without a U, the gap in r²SCAN+rVV10 of a compound with moments on an open d shell can be several times too narrow.", "r²SCAN+rVV10 can choose the wrong magnetic order, or give one to a crystal that really has none."], "caution": "The crystal's structure or ground state is in some doubt; see the notes after the results.", "structure": {"cell": {"a": 6.658, "b": 4.66, "c": 11.198, "beta": 103.77}, "sites": [["Cu", "2a", 0, 0, 0], ["H", "4e", 0.1818, 0.0803, 0.428], ["H", "4e", 0.3432, 0.2344, 0.54], ["I", "4e", 0.2612, 0.6243, 0.2666], ["O", "4e", 0.0704, 0.6945, 0.8348], ["O", "4e", 0.2113, 0.7131, 0.6148], ["O", "4e", 0.2245, 0.2317, 0.9676], ["O", "4e", 0.4781, 0.6511, 0.8408]], "relaxed_in": "r²SCAN+rVV10", "starting_structure": "a measured one from the Crystallography Open Database"}, "values": {"gap_slope_with_pressure_meV_per_GPa": -50.9, "gap_slope_with_log_volume_eV": 1.69, "least_direct_gap_slope_with_log_volume_eV": 1.69, "log_moment_slope_with_log_volume": 0.08, "hydrostatic_bulk_modulus_GPa": 33.1}, "ground_state": {"method": "r²SCAN+rVV10", "program": "dft", "energy_above_hull_meV_per_atom": 0, "band_gap_eV": 1.59, "band_gap_with_spin_orbit_eV": 1.56, "magnetic_order": "antiferromagnetic", "kind_of_order_is_decided_in_this_method": false}, "notes_on_the_results": {"notes": ["With 2% less and more volume (steps of 0.02 in ln V), and the shape and atoms relaxed, in the same magnetic order, the pressure changes by +0.71 and −0.62 GPa, which is a bulk modulus of 33.1 GPa. Each 1% of volume changes a by 0.30%, b by 0.58% and c by 0.16%, and the angles too.", "The r²SCAN+rVV10 gap changes by −32 meV when squeezed and by +35 meV when stretched, so dE/d ln V is 1.69 eV and dE/dP is −50.9 meV per GPa.", "The gap stays direct, so the least direct gap has nearly the same slope.", "The integral of the spin density's size, which is 0.07 μB per atom, changes by −0.16% when squeezed and by +0.16% when stretched, so d ln m/d ln V is 0.08.", "The remaining notes are on the crystal's structure and ground state.", "The magnetic order is undecided, since the lowest states are too close to rank with confidence.", "The gap depends on the order: in r²SCAN+rVV10 and on the same k-points, another state, with a net moment of 1.0 μB per formula unit, has a gap that is 0.09 eV narrower."]}, "run_times": {"this_property": ["r²SCAN+rVV10 relaxation in a fixed cell, 7 runs (30 atoms, 120 k-points, spin-polarised): from 66 s (4 steps) to 1.8 min (7 steps) on 16 vCPUs, summing to 10 min.", "r²SCAN+rVV10 single point with band energies, 3 runs (30 atoms, 120 k-points, spin-polarised): from 29 s (bands at 81 k-points) to 34 s (bands at 53 k-points) on 16 vCPUs (AMD EPYC), summing to 95 s.", "Together these used 3.2 vCPU-hours."]}}